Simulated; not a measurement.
{"formula": "K5Ce2(SO4)6·H2O", "space_group": "Cc", "property": "band gap", "method": {"name": "HSE06, without phonons or spin–orbit coupling", "program": "dft", "known_error": "We have no test on such magnets, and in our tests on 44 magnetic insulators of 3d metals HSE06 missed the measured gap by 0.7 eV on average."}, "notes": ["The least direct gap is taken within one spin.", "Coordinates of k are in the reciprocal axes of the conventional cell.", "The remaining notes are on the crystal's structure and ground state.", "r²SCAN+U can choose the wrong magnetic order, or give one to a crystal that really has none."], "caution": "The crystal's structure or ground state is in some doubt; see the notes after the results.", "structure": {"cell": {"a": 17.702, "b": 7.011, "c": 19.369, "beta": 111.65}, "sites": [["K", "4a", 0, 0.0704, 0], ["K", "4a", 0.064, 0.3916, 0.3531], ["K", "4a", 0.2191, 0.3637, 0.0402], ["K", "4a", 0.2816, 0.1323, 0.4619], ["K", "4a", 0.4362, 0.0947, 0.1668], ["Ce", "4a", 0.1473, 0.0735, 0.7348], ["Ce", "4a", 0.3504, 0.4326, 0.7661], ["H", "4a", 0.0538, 0.3953, 0.5227], ["H", "4a", 0.4719, 0.0908, 0.9584], ["S", "4a", 0.0678, 0.0997, 0.8557], ["S", "4a", 0.1352, 0.4199, 0.1704], ["S", "4a", 0.2211, 0.1138, 0.6091], ["S", "4a", 0.2789, 0.39, 0.8928], ["S", "4a", 0.3621, 0.076, 0.3295], ["S", "4a", 0.4305, 0.4116, 0.6456], ["O", "4a", 0.0033, 0.0269, 0.6525], ["O", "4a", 0.0186, 0.3257, 0.4796], ["O", "4a", 0.0536, 0.2309, 0.7915], ["O", "4a", 0.096, 0.2034, 0.9256], ["O", "4a", 0.0936, 0.3797, 0.0915], ["O", "4a", 0.1063, 0.3916, 0.6869], ["O", "4a", 0.1177, 0.2729, 0.2177], ["O", "4a", 0.1312, 0.0363, 0.3506], ["O", "4a", 0.1473, 0.014, 0.6119], ["O", "4a", 0.1991, 0.266, 0.5546], ["O", "4a", 0.2249, 0.4237, 0.1898], ["O", "4a", 0.2235, 0.4757, 0.4074], ["O", "4a", 0.2405, 0.3125, 0.8145], ["O", "4a", 0.2585, 0.191, 0.6876], ["O", "4a", 0.2729, 0.0722, 0.3116], ["O", "4a", 0.2768, 0.022, 0.0958], ["O", "4a", 0.3032, 0.2383, 0.9477], ["O", "4a", 0.3517, 0.492, 0.8887], ["O", "4a", 0.3663, 0.4543, 0.1502], ["O", "4a", 0.3784, 0.2213, 0.2808], ["O", "4a", 0.3914, 0.1122, 0.8133], ["O", "4a", 0.4032, 0.3047, 0.5765], ["O", "4a", 0.405, 0.1193, 0.408], ["O", "4a", 0.4461, 0.2835, 0.711], ["O", "4a", 0.4939, 0.4883, 0.8478]], "relaxed_in": "r²SCAN+U (U = 1 eV on Ce)", "starting_structure": "a calculated one from the Materials Project"}, "values": {"band_gap_eV": 0.25, "gap_type": "indirect, but nearly direct", "valence_top_at": "Γ", "conduction_bottom_at": "zone-boundary point k = (0.5, 0.5, −0.5)", "least_direct_gap_eV": 0.26, "least_direct_gap_at": "zone-boundary point k = (0.5, 0.5, −0.5)", "sizes_of_the_largest_moments_within_atomic_spheres_μB": {"Ce": 0.53}}, "ground_state": {"method": "r²SCAN+U", "program": "dft", "energy_above_hull_meV_per_atom": 0, "band_gap_eV": 0.0, "magnetic_order": "ferromagnetic", "kind_of_order_is_decided_in_this_method": false}, "notes_on_the_results": {"notes": ["Both edges belong to the majority spin.", "The remaining notes are on the crystal's structure and ground state.", "The magnetic order is undecided, since the lowest states are too close to rank with confidence.", "The ground state's Fermi level lies less than 0.1 eV above a gap of about 1.1 eV, with 2 electrons between them for every 80 atoms, and less than 0.1 eV below a gap of about 1.1 eV, with 2 holes between them for every 80 atoms.", "The crystal comes out as a metal with its U, which suits insulators: a U favours moments, and an order of charges or orbitals that would open a gap can be missed."]}, "run_times": {"this_property": ["HSE06 single point with band energies, 3 runs (80 atoms, 5 k-points, spin-polarised): from 2.6 h (bands at 8 k-points) to 3.2 h (bands at 3 k-points) on 32 vCPUs (Intel Xeon), summing to 8.5 h.", "PBEsol+U single point, 2 runs (80 atoms, 4 k-points, spin-polarised): 3.0 to 9.1 min each on 16 vCPUs.", "PBEsol+U search for the lowest filling of the orbitals (80 atoms, 4 k-points, spin-polarised, light settings): 31 min on 16 vCPUs (Intel Xeon).", "Together these used 283 vCPU-hours."]}}